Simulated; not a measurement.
{"series": "decomposition of an adsorbed fragment, as the site changes (reaction: AsH₂* → AsH* + H*; crystal: Si; face: (001)-2×1; cover of the other sites: none; other atom's group: H)", "what_changes": "the site", "about": "These values are gathered from the members' own records, and the series may have further members that aren't given here. A pair of members is compared in the methods that have both. The methods disagree on it if two put it in opposite orders, each by more than any stated margin, and it's otherwise too close to tell if one is within that margin. Signs are counted likewise. A percentage is null where the mean size is within the margin. Agreement between methods doesn't show that they're right.", "quantities": [{"quantity": "the barrier from the lowest earlier minimum on the surface to the saddle, in eV", "methods_and_checks": ["Plane-wave PAW DFT on slabs in the DFT code, with no zero-point terms. A learned potential proposed the structures, r²SCAN+rVV10 converged them, and any other method is a single point on those. This sort of step missed our check against measurements. Against a barrier that we estimated from the measured lifetime of SiH₃ on Si(001) and an assumed prefactor, with zero-point terms added and the lowest of our mechanisms, r²SCAN+rVV10 was 0.34 eV too low (36% of its size). On the same structures the error was 0.34 eV (37%) in HSE06-D3(BJ), 0.53 eV (56%) in rev-vdW-DF2, 0.40 eV (43%) in RPBE. RPBE has no dispersion term, so can put a state that dispersion binds, as it does a large adsorbed molecule, far too high. The methods' agreement is therefore also counted without it."], "members": [{"member": "at neighbouring atoms of two dimers in one row (Si–AsH₂ and Si–H)", "note": "Its own record lists a doubt. ", "r²SCAN+rVV10": 0.47, "HSE06-D3(BJ)": 0.5, "rev-vdW-DF2": 0.24, "RPBE": 0.35}, {"member": "at the two atoms of one dimer (Si–AsH₂ and Si–H)", "note": "Its own record lists a doubt. In one of its states a bare dimer is flat, and the methods disagree on what that costs.", "r²SCAN+rVV10": 0.64, "HSE06-D3(BJ)": 0.84, "rev-vdW-DF2": 0.89, "RPBE": 0.94}], "agreement": {"margin": 0.03, "all methods but RPBE": {"on_each_member's_sign": {"agree": 2, "disagree": 0}, "on_each_pair's_order": {"agree": 1, "disagree": 0}}, "all methods": {"on_each_member's_sign": {"agree": 2, "disagree": 0}, "on_each_pair's_order": {"agree": 1, "disagree": 0}}, "HSE06-D3(BJ) against r²SCAN+rVV10": {"on_each_member's_sign": {"agree": 2, "disagree": 0}, "on_each_pair's_order": {"agree": 1, "disagree": 0}, "mean_difference": 0.115, "mean_absolute_difference_as_percent_of_the_mean_size": 20.7, "mean_absolute_difference_in_changes_between_members_as_percent_of_their_mean_size": 100.0}, "rev-vdW-DF2 against r²SCAN+rVV10": {"on_each_member's_sign": {"agree": 2, "disagree": 0}, "on_each_pair's_order": {"agree": 1, "disagree": 0}, "mean_difference": 0.01, "mean_absolute_difference_as_percent_of_the_mean_size": 43.2, "mean_absolute_difference_in_changes_between_members_as_percent_of_their_mean_size": 282.4}, "RPBE against r²SCAN+rVV10": {"on_each_member's_sign": {"agree": 2, "disagree": 0}, "on_each_pair's_order": {"agree": 1, "disagree": 0}, "mean_difference": 0.09, "mean_absolute_difference_as_percent_of_the_mean_size": 37.8, "mean_absolute_difference_in_changes_between_members_as_percent_of_their_mean_size": 247.1}}}, {"quantity": "the largest rise on the whole way from the reactants to the products, any desorption included, in eV", "methods_and_checks": ["Plane-wave PAW DFT on slabs in the DFT code, with no zero-point terms. A learned potential proposed the structures, r²SCAN+rVV10 converged them, and any other method is a single point on those. This sort of step missed our check against measurements. Against a barrier that we estimated from the measured lifetime of SiH₃ on Si(001) and an assumed prefactor, with zero-point terms added and the lowest of our mechanisms, r²SCAN+rVV10 was 0.34 eV too low (36% of its size). On the same structures the error was 0.34 eV (37%) in HSE06-D3(BJ), 0.53 eV (56%) in rev-vdW-DF2, 0.40 eV (43%) in RPBE. RPBE has no dispersion term, so can put a state that dispersion binds, as it does a large adsorbed molecule, far too high. The methods' agreement is therefore also counted without it."], "members": [{"member": "at neighbouring atoms of two dimers in one row (Si–AsH₂ and Si–H)", "note": "Its own record lists a doubt. ", "r²SCAN+rVV10": 0.47, "HSE06-D3(BJ)": 0.5, "rev-vdW-DF2": 0.24, "RPBE": 0.35}, {"member": "at the two atoms of one dimer (Si–AsH₂ and Si–H)", "note": "Its own record lists a doubt. In one of its states a bare dimer is flat, and the methods disagree on what that costs.", "r²SCAN+rVV10": 0.64, "HSE06-D3(BJ)": 0.84, "rev-vdW-DF2": 0.89, "RPBE": 0.94}], "agreement": {"margin": 0.03, "all methods but RPBE": {"on_each_member's_sign": {"agree": 2, "disagree": 0}, "on_each_pair's_order": {"agree": 1, "disagree": 0}}, "all methods": {"on_each_member's_sign": {"agree": 2, "disagree": 0}, "on_each_pair's_order": {"agree": 1, "disagree": 0}}, "HSE06-D3(BJ) against r²SCAN+rVV10": {"on_each_member's_sign": {"agree": 2, "disagree": 0}, "on_each_pair's_order": {"agree": 1, "disagree": 0}, "mean_difference": 0.115, "mean_absolute_difference_as_percent_of_the_mean_size": 20.7, "mean_absolute_difference_in_changes_between_members_as_percent_of_their_mean_size": 100.0}, "rev-vdW-DF2 against r²SCAN+rVV10": {"on_each_member's_sign": {"agree": 2, "disagree": 0}, "on_each_pair's_order": {"agree": 1, "disagree": 0}, "mean_difference": 0.01, "mean_absolute_difference_as_percent_of_the_mean_size": 43.2, "mean_absolute_difference_in_changes_between_members_as_percent_of_their_mean_size": 282.4}, "RPBE against r²SCAN+rVV10": {"on_each_member's_sign": {"agree": 2, "disagree": 0}, "on_each_pair's_order": {"agree": 1, "disagree": 0}, "mean_difference": 0.09, "mean_absolute_difference_as_percent_of_the_mean_size": 37.8, "mean_absolute_difference_in_changes_between_members_as_percent_of_their_mean_size": 247.1}}}, {"quantity": "the reaction energy, in eV", "methods_and_checks": ["Plane-wave PAW DFT on slabs in the DFT code, with no zero-point terms. A learned potential proposed the structures, r²SCAN+rVV10 converged them, and any other method is a single point on those. This sort of step missed our check against measurements. Against a barrier that we estimated from the measured lifetime of SiH₃ on Si(001) and an assumed prefactor, with zero-point terms added and the lowest of our mechanisms, r²SCAN+rVV10 was 0.34 eV too low (36% of its size). On the same structures the error was 0.34 eV (37%) in HSE06-D3(BJ), 0.53 eV (56%) in rev-vdW-DF2, 0.40 eV (43%) in RPBE. RPBE has no dispersion term, so can put a state that dispersion binds, as it does a large adsorbed molecule, far too high. The methods' agreement is therefore also counted without it."], "members": [{"member": "at neighbouring atoms of two dimers in one row (Si–AsH₂ and Si–H)", "note": "Its own record lists a doubt. ", "r²SCAN+rVV10": -1.37, "HSE06-D3(BJ)": -1.33, "rev-vdW-DF2": -1.38, "RPBE": -1.3}, {"member": "at the two atoms of one dimer (Si–AsH₂ and Si–H)", "note": "Its own record lists a doubt. In one of its states a bare dimer is flat, and the methods disagree on what that costs.", "r²SCAN+rVV10": -0.9, "HSE06-D3(BJ)": -0.82, "rev-vdW-DF2": -0.81, "RPBE": -0.76}], "agreement": {"margin": 0.03, "all methods but RPBE": {"on_each_member's_sign": {"agree": 2, "disagree": 0}, "on_each_pair's_order": {"agree": 1, "disagree": 0}}, "all methods": {"on_each_member's_sign": {"agree": 2, "disagree": 0}, "on_each_pair's_order": {"agree": 1, "disagree": 0}}, "HSE06-D3(BJ) against r²SCAN+rVV10": {"on_each_member's_sign": {"agree": 2, "disagree": 0}, "on_each_pair's_order": {"agree": 1, "disagree": 0}, "mean_difference": 0.06, "mean_absolute_difference_as_percent_of_the_mean_size": 5.3, "mean_absolute_difference_in_changes_between_members_as_percent_of_their_mean_size": 8.5}, "rev-vdW-DF2 against r²SCAN+rVV10": {"on_each_member's_sign": {"agree": 2, "disagree": 0}, "on_each_pair's_order": {"agree": 1, "disagree": 0}, "mean_difference": 0.04, "mean_absolute_difference_as_percent_of_the_mean_size": 4.4, "mean_absolute_difference_in_changes_between_members_as_percent_of_their_mean_size": 21.3}, "RPBE against r²SCAN+rVV10": {"on_each_member's_sign": {"agree": 2, "disagree": 0}, "on_each_pair's_order": {"agree": 1, "disagree": 0}, "mean_difference": 0.105, "mean_absolute_difference_as_percent_of_the_mean_size": 9.3, "mean_absolute_difference_in_changes_between_members_as_percent_of_their_mean_size": 14.9}}}]}